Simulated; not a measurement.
{"formula": "Ta2Fe3Ir", "space_group": "P6_3/mmc", "property": "plasma frequency and Fermi velocity", "method": {"name": "r²SCAN", "program": "The DFT code and BoltzTraP2 26.3.1", "known_error": "In our tests on 28 metals, its plasma frequencies missed the measured ones by 13% in the median and were mostly too high, most of all in the magnets Fe and FeSn, at 1.7 and 2.6 times the measured."}, "notes": ["BoltzTraP2 interpolated the bands from 280 irreducible k-points. The sums over the Fermi surface are at 300 K, without spin–orbit coupling. The plasma frequency is Drude's, unscreened. All electrons are taken to have one mean free path λ, which isn't calculated. Correlations that make electrons heavier are left out.", "These are the figures of the magnetic order that is given, and can change much with that order.", "The remaining notes are on the crystal's structure and ground state.", "r²SCAN puts the magnetic metals Cr, Fe and Co too low in energy beside many of their compounds, so one that has been made can seem unstable, most of all where that element is among its competing phases.", "r²SCAN can give a metal moments that are too large, or that the real one lacks, and can choose the wrong order."], "structure": {"cell": {"a": 4.898, "c": 8.146}, "sites": [["Ta", "4f", "1/3", "2/3", 0.0579], ["Fe", "6h", 0.8265, 0.653, 0.25], ["Ir", "2a", 0, 0, 0]], "relaxed_in": "r²SCAN", "starting_structure": "a calculated one from the Alexandria database"}, "values": {"plasma_frequency_eV": 2.31, "rms_fermi_velocity_1e5_m_per_s": 1.9, "resistivity_times_mean_free_path_1e-16_ohm_m2": 18.6, "lowest_plasma_frequency_eV": 2.3, "highest_plasma_frequency_eV": 2.33, "resistivity_times_mean_free_path_along_best_axis_1e-16_ohm_m2": 17.5, "resistivity_times_mean_free_path_along_worst_axis_1e-16_ohm_m2": 19.2}, "ground_state": {"method": "r²SCAN", "program": "dft", "energy_above_hull_meV_per_atom": 51, "magnetic_order": "antiferromagnetic"}, "notes_on_the_results": {"notes": ["The plasma frequency is 2.30 eV in the ab plane and 2.33 along c, with a root mean square of 2.31. On their own k-mesh, these sums have 0.80 states per eV and atom at the Fermi level.", "The resistivity times λ is 19.2 × 10⁻¹⁶ Ω m² in the ab plane and 17.5 along c, with a harmonic mean of 18.6."]}, "run_times": {"this_property": ["r²SCAN single point with band energies, 5 runs (12 atoms, 600 k-points, spin-polarised): from 21 s (bands at 56 k-points) to 63 s (bands at 320 k-points) on 16 vCPUs (AMD EPYC), summing to 3.7 min.", "BoltzTraP2, band interpolation and Boltzmann transport, 3 runs (12 atoms, 24 bands): from 7 s (280 irreducible k-points) to 11 s (120 irreducible k-points) on 4 vCPUs (AMD EPYC), summing to 26 s.", "Together these used 61 vCPU-minutes."]}}